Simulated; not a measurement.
{"formula": "MnFeRuGe", "space_group": "F-43m", "property": "altermagnetism and spin splitting", "method": {"name": "r²SCAN", "program": "dft", "known_error": "Its classing of a given order agreed with a second analysis for all 137 antiferromagnets in our tests, so it is as sure as the calculated order and structure."}, "notes": ["The remaining notes are on the crystal's structure and ground state.", "r²SCAN puts the magnetic metals Cr, Fe and Co too low in energy beside many of their compounds, so one that has been made can seem unstable, most of all where that element is among its competing phases.", "r²SCAN can give a metal moments that are too large, or that the real one lacks, and can choose the wrong order."], "caution": "The crystal's structure or ground state is in some doubt; see the notes after the results.", "structure": {"cell": {"a": 5.892}, "sites": [["Mn", "4a", 0, 0, 0], ["Fe", "4c", 0.25, 0.25, 0.25], ["Ru", "4d", 0.75, 0.75, 0.75], ["Ge", "4b", 0.5, 0.5, 0.5]], "relaxed_in": "r²SCAN", "starting_structure": "a calculated one from the Open Quantum Materials Database"}, "values": {"is_altermagnet": false, "largest_spin_moment_within_a_sphere_μB": 3.26}, "ground_state": {"method": "r²SCAN", "program": "dft", "energy_above_hull_meV_per_atom": 92, "magnetic_order": "antiferromagnetic"}, "notes_on_the_results": {"notes": ["In the calculated order, spins are opposed in 1/4 of the Fe–Mn pairs at 2.55 Å. The real crystal's pattern can be another.", "It isn't an altermagnet, since a translation takes one spin's atoms to the other's, which makes the two spins' bands the same at every k-point. None of the orders that were searched is one.", "The remaining notes are on the crystal's structure and ground state.", "In its magnetic order, a distortion strains the crystal by up to 1.3% and shifts atoms by up to 0.04 Å, which is averaged out in the structure that is given."]}}